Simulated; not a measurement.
{"formula": "RhIn8Bi2", "space_group": "Cm", "property": "Bader charges", "method": {"name": "r²SCAN, with Bader's analysis of the density", "program": "our DFT code", "known_error": "In our tests on over 100 crystals, our DFT code's and VASP's mean charges of an element differed by 0.01 e in the median, and by about 0.3 e at most, in perchlorates, where our DFT code's match a calculation with all the electrons."}, "notes": ["Sites are numbered by element in the order of the structure's list, and are given only where an element's atoms differ by 0.05 e or more.", "A Bader charge is not an oxidation state: in a salt it's usually smaller, and in an alloy it also counts how the atoms share the space.", "Our own script averages the atoms' charges, and gives any maximum of the density on a bond between two like atoms of a non-metal or metalloid to those atoms.", "Electrons between the atoms, as in an electride, count as an atom's unless the density has a maximum there.", "The values leave out spin–orbit coupling."], "structure": {"cell": {"a": 18.221, "b": 4.206, "c": 8.612, "beta": 118.77}, "sites": [["Rh", "2a", 0, 0, 0], ["In", "2a", 0.0304, 0, 0.3509], ["In", "2a", 0.1269, 0, 0.9111], ["In", "2a", 0.2508, 0, 0.4543], ["In", "2a", 0.4098, 0, 0.3935], ["In", "2a", 0.4045, 0, 0.0444], ["In", "2a", 0.4754, 0, 0.7691], ["In", "2a", 0.6086, 0, 0.1942], ["In", "2a", 0.8295, 0, 0.7567], ["Bi", "2a", 0.6402, 0, 0.6493], ["Bi", "2a", 0.7691, 0, 0.1544]], "relaxed_in": "r²SCAN", "starting_structure": "a calculated one from the Alexandria database"}, "values": {"mean_charges_e": {"Rh": -0.95, "In": 0.19, "Bi": -0.27}, "charges_of_unlike_sites_e": {"In1": 0.17, "In2": 0.27, "In3": 0.11, "In4": 0.05, "In5": 0.2, "In6": 0.3, "In7": 0.25, "In8": 0.14}, "mean_basin_volumes_Å3": {"Rh": 21.0, "In": 25.0, "Bi": 34.1}}, "ground_state": {"method": "r²SCAN", "program": "our DFT code", "energy_above_hull_meV_per_atom": 92, "magnetic_order": "none"}, "run_times": {"this_property": ["Our DFT code, r²SCAN single point with Bader charges (11 atoms, 288 k-points): 25 s on 16 vCPUs (AMD EPYC)."]}}